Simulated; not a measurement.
{"formula": "CdS", "space_group": "F-43m", "property": "the elastic constants, and the bulk, shear and Young's moduli", "method": {"name": "small strains, starting from the crystal as relaxed in BLYP", "program": "our DFT code", "run_in": "BLYP", "as_run": ["Our DFT code strained the relaxed crystal, in BLYP."], "in_general": "The cell is strained slightly along each independent direction, its atoms are relaxed, and the elastic constants are read from the stresses, in the ground state's own method and magnetic order. The moduli are Hill's means for a dense polycrystal at 0 K. They say how a perfect crystal gives at first, and nothing of when it yields or breaks. Our DFT code, VASP or ABINIT gives the forces and stresses, and our own scripts fit the constants to them. Outside our DFT code they also relax the atoms, and they correct VASP's stress for its cutoff."}, "notes": ["Our DFT code strained the relaxed crystal, in BLYP."], "structure": {"cell": {"a": 6.038}, "sites": [["Cd", "4a", 0, 0, 0], ["S", "4c", 0.25, 0.25, 0.25]], "relaxed_in": "BLYP", "starting_structure": "a measured one from the Crystallography Open Database"}, "values": {"bulk_modulus_in_GPa": 46, "shear_modulus_in_GPa": 18, "Young's_modulus_in_GPa": 47}, "notes_on_the_results": {"notes": ["Elastic constants in GPa (atoms relaxed under strains of about 1%): C₁₁ = 60.2, C₁₂ = 39.4, C₄₄ = 25.6.", "A polycrystal, by Hill's mean: bulk modulus 46.4 GPa, shear modulus 17.8 GPa, Young's modulus 47.5 GPa, Poisson's ratio 0.33."]}, "run_times": {"this_calculation": ["Our DFT code, BLYP relaxation in a fixed cell for the elastic constants, 2 runs (2 atoms, 1,024 k-points, 3 steps): 13 to 15 s each on 4 vCPUs (Intel Xeon)."]}}